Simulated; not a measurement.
{"property": "energy of a planar fault", "host": "InAs", "host_structure": "wurtzite", "fault": "inclusion of four cubically stacked layers on (0 0 0 1)", "series": ["The inclusion of four cubically stacked layers on (0 0 0 1) in wurtzite crystals", "Planar faults in wurtzite InAs"], "definition": "The energy is the excess over the perfect crystal, for each unit of the fault's area. The energy is the whole inclusion's, with both its faces. A negative energy means that the faulted crystal lies below the perfect one.", "method": "r²SCAN, with plane waves and PAW, in a periodic cell of 32 atoms with no vacuum, and one fault in its 57 Å. The stacking defines the structure, so none was searched for. The atoms and the cell relaxed along the normal, keeping the threefold symmetry. The plane waves faded out smoothly about a cutoff of 390 eV, with Gaussian smearing of 0.01 eV, and energies are taken to zero width. It was relaxed on 6×6×1 k-points, and its energy is on 11×11×1 (generalised). The DFT code's search for lower electronic states ran on each final structure, and included magnetic ones. HSE06, PBEsol and LDA repeated it as single points on r²SCAN's structures, at 300, 300 and 300 eV. The structures were scaled by 0.996 for PBEsol and 0.986 for LDA, which brings the pure host to that functional's own volume. HSE06 took the coarser mesh, and its energies add r²SCAN's change from that to the finer one. TASK gave band edges alone. There is no spin–orbit coupling, and no vibration or temperature. Neighbours are listed out to 3.22 Å, or to 1.22 times the nearest one's distance if that is more.", "known_errors": "Against measured intrinsic, I2 and single Shockley faults in 20 semiconductors, the median error was 10% (6 mJ/m²) in r²SCAN, 11% in HSE06, 18% in PBEsol and 29% in LDA. r²SCAN missed by a factor of 1.7 to 4.6 in ZnO, where it was low, and in GaN, InN, BeO, ZnS and ZnSe, where it was high. Other stackings' energies weren't checked. Cells half as long again moved 14 faults' energies by 1.2 mJ/m² (0.5%) on average, and at most by 9 (2.5%).", "fault_energy_mJ_per_m2": {"r2SCAN": -59.1, "HSE06": -53.7, "PBEsol": -63.4, "LDA": -70.7}, "agreement": "The methods agree on the sign. They span 17, or 28% of their mean size.", "band_edges": {"about": "These are one-electron levels of the repeated cell, with no exciton. Each shift is from the perfect crystal's edge, aligned by the atoms' potentials midway between faults, and a narrowing over the gap means that the bands overlap. r²SCAN looked for the edges at the crystal's valleys and along lines of the plane's zone, and the other functionals took its best k-points, which are in the cell's first two reciprocal vectors. A share is a level's within 11 Å of a fault's middle, where 38% of the atoms lie. A level that the fault binds weakly or repels depends on the faults' spacing, and on the field that their steps of potential leave between them. A shift away from the gap comes from the repetition, and a lone fault has none. Against 12 measured falls of an exciton's energy at stacking faults, HSE06's narrowing had a median error of 23% (0.03 eV). It was within 15% for six of seven faults in 4H-SiC and 78% too large for the (4,1) fault, and 31 to 52% too small in GaN, ZnO and GaAs. Other boundaries' levels weren't checked. Cells half as long again moved five narrowings by 0.02 eV (14%) on average, and more than doubled 3C-SiC's, which is polar.", "HSE06": {"perfect_gap_eV": 0.395, "narrowing_eV": 0.016, "last_filled_level": {"shift_eV": -0.007, "share_near_a_fault": 0.18, "k_in_the_plane": [0.0, 0.0]}, "first_empty_level": {"shift_eV": -0.023, "share_near_a_fault": 0.41, "k_in_the_plane": [0.0, 0.0]}}, "r2SCAN": {"perfect_gap_eV": 0.139, "narrowing_eV": 0.018, "last_filled_level": {"shift_eV": -0.006, "share_near_a_fault": 0.18, "k_in_the_plane": [0.0, 0.0]}, "first_empty_level": {"shift_eV": -0.025, "share_near_a_fault": 0.41, "k_in_the_plane": [0.0, 0.0]}}, "TASK": {"perfect_gap_eV": 0.74, "narrowing_eV": 0.023, "last_filled_level": {"shift_eV": -0.004, "share_near_a_fault": 0.2, "k_in_the_plane": [0.0, 0.0]}, "first_empty_level": {"shift_eV": -0.027, "share_near_a_fault": 0.43, "k_in_the_plane": [0.0, 0.0]}}, "agreement_on_the_narrowing": "The methods agree on the sign. They span 0.007, or 37% of their mean size."}, "rise_in_an_electron's_potential_energy_across_the_fault_towards_the_cation_face_eV": {"r2SCAN": -0.044, "HSE06": -0.05, "PBEsol": -0.029, "LDA": -0.022}, "at_the_fault_r2SCAN": {"energy_for_each_cell_of_the_plane_meV": -59.4, "area_of_that_cell_ang2": 16.09, "on_the_coarser_mesh_mJ_per_m2": -57.2, "expansion_along_the_normal_ang": -0.047, "before_relaxing_mJ_per_m2": -58.0, "layers_by_cubic_or_hexagonal_stacking": "hhhhhhcccchhhhhh", "nearest_inequivalent_atoms": [{"element": "As", "height_ang": -3.98, "stacking": "cubic", "neighbours_ang": "4 In at 2.642", "bader_charge_e": -0.84}, {"element": "In", "height_ang": -3.09, "stacking": "cubic", "neighbours_ang": "3 As at 2.641, 1 As at 2.646", "bader_charge_e": 0.85}, {"element": "As", "height_ang": -0.45, "stacking": "cubic", "neighbours_ang": "3 In at 2.641, 1 In at 2.646", "bader_charge_e": -0.85}, {"element": "In", "height_ang": 0.44, "stacking": "cubic", "neighbours_ang": "3 As at 2.641, 1 As at 2.646", "bader_charge_e": 0.84}, {"element": "As", "height_ang": 3.09, "stacking": "cubic", "neighbours_ang": "3 In at 2.641, 1 In at 2.646", "bader_charge_e": -0.84}, {"element": "In", "height_ang": 3.97, "stacking": "cubic", "neighbours_ang": "4 As at 2.642", "bader_charge_e": 0.85}]}, "perfect_crystal_r2SCAN": {"space_group": "P6_3mc (186)", "unstrained_cell_to_which_the_indices_refer": {"a_ang": 4.311, "b_ang": 4.311, "c_ang": 7.084, "alpha": 90.0, "beta": 90.0, "gamma": 120.0}, "bulk_modulus_at_fixed_shape_and_sites_GPa": 57, "unstrained_gap_eV": 0.14, "atoms": [{"element": "As", "neighbours_ang": "3 In at 2.643, 1 In at 2.652", "bader_charge_e": -0.86}, {"element": "In", "neighbours_ang": "3 As at 2.643, 1 As at 2.652", "bader_charge_e": 0.86}]}, "structure_r2SCAN": {"space_group": "R3m (160)", "cell_ang": [[4.311, 0.0, 0.0], [2.155, 3.733, 0.0], [-2.155, 1.244, 56.629]], "atoms_ang": ["In 0.000 0.000 0.024", "As 2.155 3.733 2.676", "In 4.311 2.489 3.566", "As 4.311 2.489 6.218", "In 2.155 3.733 7.108", "As 2.155 3.733 9.760", "In 4.311 2.489 10.650", "As 4.311 2.489 13.303", "In 2.155 3.733 14.192", "As 2.155 3.733 16.844", "In 4.311 2.489 17.735", "As 4.311 2.489 20.388", "In 2.155 3.733 21.273", "As 2.155 3.733 23.918", "In 2.155 1.244 24.803", "As 2.155 1.244 27.449", "In 0.000 2.489 28.334", "As 0.000 2.489 30.980", "In 2.155 3.733 31.865", "As 2.155 3.733 34.510", "In 2.155 1.244 35.400", "As 2.155 1.244 38.053", "In 2.155 3.733 38.943", "As 2.155 3.733 41.595", "In 2.155 1.244 42.485", "As 2.155 1.244 45.137", "In 2.155 3.733 46.027", "As 2.155 3.733 48.679", "In 2.155 1.244 49.569", "As 2.155 1.244 52.221", "In 2.155 3.733 53.111", "As 2.155 3.733 55.763"]}, "run_times": ["r²SCAN relaxation of the perfect crystal, in the DFT code (4 atoms): 15 s on 8 vCPUs (AMD EPYC).", "r²SCAN relaxation of a fault, with single points of it and of the perfect crystal, in the DFT code (32 atoms): 299 s on 16 vCPUs (AMD EPYC).", "HSE06 single points on r²SCAN's structures, in the DFT code (32 atoms): 932 s on 16 vCPUs (Intel Xeon).", "PBEsol search for the perfect crystal's volume, in the DFT code (4 atoms): 21 s on 8 vCPUs (Intel Xeon).", "PBEsol single points on r²SCAN's structures, in the DFT code (32 atoms): 217 s on 16 vCPUs (Intel Xeon).", "LDA search for the perfect crystal's volume, in the DFT code (4 atoms): 19 s on 8 vCPUs (Intel Xeon).", "LDA single points on r²SCAN's structures, in the DFT code (32 atoms): 185 s on 16 vCPUs (Intel Xeon).", "TASK single points on r²SCAN's structures, in the DFT code (32 atoms): 891 s on 16 vCPUs (Intel Xeon)."]}